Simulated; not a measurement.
{"formula": "Y3Fe2Ni7", "space_group": "R-3m", "property": "magnetocrystalline anisotropy and orbital moments", "method": {"name": "r²SCAN with spin–orbit coupling, in the projected form, by second variation, summed by tetrahedra", "program": "dft", "known_error": "On 20 ferromagnetic metals in our tests, given their measured structures and orders, it had the measured easy direction for 16 and the anisotropy constant within a factor of two for 10, but another order can reverse its sign. r²SCAN has no unique form for spins that can tilt. On 60 random magnets with small cells, in the DFT code but with smearing, older PAW data and coarser k-meshes, the spin–orbit part in its multicollinear form, which we trust less, differed from the projected form's by a median of 21%, and had the other sign for 6. In the projected form, second variation came within 10% of self-consistent runs for 56 of the 58 of those that had both."}, "notes": ["These values belong to the calculated collinear order, which may well not be the real one, and another order would have others.", "The anisotropy is for 0 K, and includes the dipolar energy. We haven't tested the orbital moments against measurements.", "An element's sites are numbered as they come in the structure.", "The remaining notes are on the crystal's structure and ground state.", "r²SCAN puts the magnetic metals Cr, Fe and Co too low in energy beside many of their compounds, so one that has been made can seem unstable, most of all where that element is among its competing phases.", "r²SCAN can give a metal moments that are too large, or that the real one lacks, and can choose the wrong order."], "caution": "The crystal's structure or ground state is in some doubt; see the notes after the results.", "values": {"anisotropy_constant_MJ_per_m3": -0.62, "anisotropy_energy_meV_per_magnetic_atom": -0.34, "easy_plane_at_right_angles_to": "c", "direction_is_clear_of_the_k_point_error": true, "orbital_moments_μB": {"spins along c": {"Y1": -0.003, "Y2": -0.006, "Fe": 0.061, "Ni2": 0.029}, "spins along a": {"Y1": -0.005, "Y2": -0.003, "Fe": 0.054, "Ni2": 0.029}}}, "structure": {"cell": {"a": 5.013, "c": 24.062}, "sites": [["Y", "3a", 0, 0, 0], ["Y", "6c", 0, 0, 0.1391], ["Fe", "6c", 0, 0, 0.3321], ["Ni", "3b", 0, 0, 0.5], ["Ni", "18h", 0.1651, 0.8349, 0.4139]], "relaxed_in": "r²SCAN", "starting_structure": "a calculated one from the Alexandria database"}, "ground_state": {"method": "r²SCAN", "program": "dft", "energy_above_hull_meV_per_atom": 6, "magnetic_order": "antiferromagnetic", "kind_of_order_is_decided_in_this_method": false}, "notes_on_the_results": {"notes": ["In the calculated order, spins are parallel out to 7.66 Å, and opposed in all of the Fe–Fe pairs at 8.08 Å and in all at 8.47 Å. The real crystal's pattern can be another.", "Spin–orbit coupling is added to the collinear state by second variation. In r²SCAN the spin moments within atomic spheres are Y1 ±0.15, Y2 ±0.07, Fe ±2.91, Ni2 ±0.46 μB. The magnetic atoms are taken to be those of Fe.", "The spins lie in the plane at right angles to c. Along c they cost 0.335 meV per magnetic atom more, so K = −0.62 MJ/m³, to within about 0.02 from the k-points and how they are summed.", "In meV per magnetic atom, the energy along a less that along c is made of −0.263 from spin–orbit coupling in second variation with smearing, +0.001 from removing the smearing and −0.074 from the dipolar fields between the atoms (without a sample's shape). Half the change in each element's spin–orbit energy is Y −0.114, Fe −0.108, Ni −0.035. That splits what two elements cause together equally between them, and would add up to the first part if second order were exact.", "Orbital moments are means over a site's atoms, projected on orthogonalised (Löwdin) atomic orbitals, in second variation, and positive where parallel to the atom's spin.", "The dipolar part is summed over the spin density of the run without spin–orbit coupling. It leaves out each atom's field on itself, taking an atom to be all the points that lie nearest to it. With touching spheres as the atoms, it would be −0.073 meV per magnetic atom, in place of −0.074.", "In its projected form, r²SCAN sees the spin density only along the direction that is being tested, so a tilt of the spins away from that direction has no exchange field.", "The finest k-mesh has 1,024 points. The directions' energies are summed on it by tetrahedra, which have no smearing but converge more slowly with the k-mesh. The density, the spin and orbital moments and the elements' shares have a Gaussian smearing of 0.1 eV. The PAW data and the cutoff, of 561 eV, are the defaults of the DFT code.", "The remaining notes are on the crystal's structure and ground state.", "The magnetic order is undecided, since the lowest states are too close to rank with confidence."]}, "run_times": {"this_property": ["r²SCAN single point (24 atoms, 128 k-points, spin-polarised): 44 s on 8 vCPUs (Intel Xeon).", "NumPy and SciPy, dipolar sum over the spin density: 14 s on 8 vCPUs (Intel Xeon).", "r²SCAN single point with force-theorem magnetic anisotropy, continued from the converged state, 2 runs (24 atoms, 128 k-points, spin-polarised): 2.2 min and 6.3 min (1,024-point k-mesh for the non-self-consistent bands) on 8 vCPUs (Intel Xeon).", "Together these used 76 vCPU-minutes."]}}